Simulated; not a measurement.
{"formula": "AlP", "space_group": "F-43m", "property": "the gap in a hybrid that is tuned to an exact condition in this crystal", "method": {"name": "an optimally tuned hybrid, starting from the crystal as relaxed in r²SCAN", "program": "Our DFT code; Quantum ESPRESSO 7.5 and the patched development version 8.0dev_s227 for the tuning; Wannier90 4.0.3", "run_in": "an optimally tuned hybrid", "in_general": "It is a PBE-based variant of Wing et al.'s hybrid (arXiv:2012.03278). Exact exchange has a share 1/ε∞ at long range. At short range it is tuned until removing an electron from a valence Wannier function costs its level's depth. Elements beyond Ni bring spin–orbit coupling. On 16 simple solids' measured cells, ours missed measured gaps by 0.13 eV on average, 0.4 at worst, allowing for omitted zero-point motion. Quantum ESPRESSO gives the energies, Wannier90 the function, pydefect the images' term and our DFT code the bands. Our own scripts find the share and the function's level and spread, and take spin–orbit coupling and off-mesh edges from a simpler hybrid.", "caveats": ["With r²SCAN's permittivity in place of a hybrid's, this version's gaps lay 0.1 eV under the published method's on average in 16 solids, and 0.3 eV under at most."]}, "notes": ["The crystal as relaxed in r²SCAN was calculated, with no atom moved, in a hybrid based on PBE whose share of exact exchange changes smoothly with the distance between electrons, from one value to another, and is half-way at 1.3 Å. That distance, set by a range parameter of 0.2 per bohr, is held fixed. Quantum ESPRESSO and Wannier90 tuned the share, and our DFT code gave the bands.", "The share at short range was tuned on a Wannier function of the topmost isolated valence bands (3 per formula unit), the one whose mean level was highest in a first trial. Its centre is at P, and its spread is 2.82 Å²."], "structure": {"cell": {"a": 5.479}, "sites": [["Al", "4a", 0, 0, 0], ["P", "4c", 0.25, 0.25, 0.25]], "relaxed_in": "r²SCAN", "starting_structure": "a measured one from the Crystallography Open Database"}, "values": {"band_gap_by_the_optimally_tuned_hybrid_in_eV": 2.58, "excess_of_the_least_direct_gap_over_the_band_gap_by_the_optimally_tuned_hybrid_in_eV": 1.86, "tuned_share_of_exact_exchange_at_short_range_in_%": 27.6, "spread_of_the_Wannier_function_that_it's_tuned_on_in_Å²": 2.82}, "notes_on_the_results": {"notes": ["At long range the share is 13.7%, the inverse of the electronic permittivity, which by perturbation theory in r²SCAN is 7.33.", "In exact theory, taking an electron out of the highest filled level costs just that level's depth. A solid's bands are too spread out to show whether a hybrid obeys this, so it is asked of the function. In a cell of 40 atoms, with 0.30 eV added for the hole's periodic images, taking the electron out cost 0.04 eV more than the depth at a share of 25%, and 0.02 eV less than the depth at a share of 29%. A straight line through those gives the tuned share, 27.6%. An error of a tenth in the images' term would move that by 1.9 points.", "Band gap in the tuned hybrid, without spin–orbit coupling: 2.58 eV, indirect, from Γ to X. The least direct gap is 4.44 eV, at Γ."]}, "run_times": {"this_calculation": ["Our DFT code, r²SCAN DFPT permittivity and Born charges with their ground state (2 atoms, 6×6×6 k-mesh, 6×6×6 k-mesh for the field's response in a reduced basis): 8 s on 4 vCPUs (Intel Xeon 6975P-C).", "pydefect, image-charge correction: 1 s on 4 vCPUs (AMD EPYC).", "Our DFT code, PBE-based global hybrid single point with band energies (2 atoms, 6×6×6 k-mesh, bands at 2 k-points): 4 s on 16 vCPUs (Intel Xeon).", "Our DFT code, range-separated hybrid single point (2 atoms, 6×6×6 k-mesh): 3 s on 16 vCPUs (Intel Xeon)."]}}